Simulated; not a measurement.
{"formula": "MgHfPdIn", "space_group": "F-43m", "property": "Bader charges", "method": {"name": "r²SCAN, with Bader's analysis of the density", "program": "our DFT code", "known_error": "In our tests on over 100 crystals, our DFT code's and VASP's mean charges of an element differed by 0.01 e in the median, and by about 0.3 e at most, in perchlorates, where our DFT code's match a calculation with all the electrons."}, "notes": ["A Bader charge is not an oxidation state: in a salt it's usually smaller, and in an alloy it also counts how the atoms share the space.", "Our own script averages the atoms' charges, and gives any maximum of the density on a bond between two like atoms of a non-metal or metalloid to those atoms.", "Electrons between the atoms, as in an electride, count as an atom's unless the density has a maximum there.", "The values leave out spin–orbit coupling."], "values": {"mean_charges_e": {"Mg": 1.58, "Hf": 1.36, "Pd": -1.78, "In": -1.16}, "mean_basin_volumes_Å3": {"Mg": 5.9, "Hf": 16.2, "Pd": 26.9, "In": 27.0}}, "structure": {"cell": {"a": 6.724}, "sites": [["Mg", "4a", 0, 0, 0], ["Hf", "4b", 0.5, 0.5, 0.5], ["Pd", "4c", 0.25, 0.25, 0.25], ["In", "4d", 0.75, 0.75, 0.75]], "relaxed_in": "r²SCAN", "starting_structure": "a calculated one from the Alexandria database"}, "ground_state": {"method": "r²SCAN", "program": "our DFT code", "energy_above_hull_meV_per_atom": 102, "magnetic_order": "none"}, "run_times": {"this_property": ["Our DFT code, r²SCAN single point with Bader charges (4 atoms, 14×14×14 k-mesh): 28 s on 4 vCPUs (Intel Xeon)."]}}